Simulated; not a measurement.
{"formula": "Na2AgNiBr6", "space_group": "P1", "property": "Bader charges", "method": {"name": "r²SCAN+U+rVV10 (U = 2.4 eV on Ni), with Bader's analysis of the density", "program": "our DFT code", "known_error": "In our tests on over 100 crystals, our DFT code's and VASP's mean charges of an element differed by 0.01 e in the median, and by about 0.3 e at most, in perchlorates, where our DFT code's match a calculation with all the electrons."}, "notes": ["Sites are numbered by element in the order of the structure's list, and are given only where an element's atoms differ by 0.05 e or more.", "A Bader charge is not an oxidation state: in a salt it's usually smaller, and in an alloy it also counts how the atoms share the space.", "Our own script averages the atoms' charges, and gives any maximum of the density on a bond between two like atoms of a non-metal or metalloid to those atoms.", "The remaining notes are on the crystal's structure and ground state.", "In our tests on five chlorides and bromides, the gap in r²SCAN with a U was up to 1.5 eV too narrow.", "r²SCAN+U+rVV10 can choose the wrong magnetic order, or give one to a crystal that really has none."], "caution": "The crystal's structure or ground state is in some doubt; see the notes after the results.", "values": {"mean_charges_e": {"Na": 0.87, "Ag": 0.66, "Ni": 1.01, "Br": -0.57}, "charges_of_unlike_sites_e": {"Br1": -0.54, "Br2": -0.55, "Br3": -0.54, "Br4": -0.53, "Br5": -0.63, "Br6": -0.62}, "mean_basin_volumes_Å3": {"Na": 9.7, "Ag": 18.2, "Ni": 11.3, "Br": 35.0}}, "structure": {"cell": {"a": 6.886, "b": 7.003, "c": 7.169, "alpha": 61.77, "beta": 89.78, "gamma": 62.52}, "sites": [["Na", "1a", 0, 0, 0], ["Na", "1a", 0.4872, 0.0208, 0.4845], ["Ag", "1a", 0.2886, 0.4259, 0.8907], ["Ni", "1a", 0.795, 0.4161, 0.3974], ["Br", "1a", 0.0447, 0.2936, 0.1564], ["Br", "1a", 0.1578, 0.293, 0.6515], ["Br", "1a", 0.432, 0.5274, 0.155], ["Br", "1a", 0.565, 0.5178, 0.6584], ["Br", "1a", 0.68, 0.8673, 0.1754], ["Br", "1a", 0.9078, 0.9615, 0.6245]], "relaxed_in": "r²SCAN+U+rVV10 (U = 2.4 eV on Ni)", "starting_structure": "a calculated one from the Alexandria database"}, "ground_state": {"method": "r²SCAN+U+rVV10", "program": "our DFT code", "energy_above_hull_meV_per_atom": 71, "magnetic_order": "antiferromagnetic"}, "notes_on_the_results": {"notes": ["The remaining notes are on the crystal's structure and ground state.", "The crystal's relaxation began in space group R3 with 10 atoms in the primitive cell, and didn't keep that symmetry.", "Against the structure on which the magnetic orders were first compared, the lowest one's relaxation strains the crystal by up to 5.0% and shifts atoms by up to 0.14 Å."]}, "run_times": {"this_property": ["Our DFT code, r²SCAN+U+rVV10 single point with Bader charges (20 atoms, 90 k-points, spin-polarised): 2.2 min on 16 vCPUs (Intel Xeon)."]}}